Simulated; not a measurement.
{"formula": "FrCl5", "space_group": "C2/m", "property": "refractive index and optical absorption", "method": {"name": "r²SCAN+rVV10 by independent particles, moved to HSE06's gap, without excitons, local fields, phonons or spin–orbit coupling", "program": "dft", "known_error": "In our tests on 54 crystals with direct gaps over 1.2 eV, it missed the refractive index measured below the gap by 3% on average, while Abbe numbers were about a quarter too high, and absorption near the edge was often only half the measured."}, "notes": ["Local fields, which are strong in a molecule or a molecular ion, would lower the index most along its bonds, and can halve the birefringence.", "The onsets share the error of HSE06's gap. In our tests on 150 semiconductors to which it gave 1 to 4 eV, HSE06 missed the measured gap by 0.3 eV on average, and was up to about 1 eV too narrow in ionic ones.", "Coordinates of k are in the reciprocal axes of the conventional cell.", "The remaining notes are on the crystal's structure and ground state.", "Nearly all the compounds of Fr from which the hull is built are copies of like elements' compounds, so a missing competing phase is likelier than usual.", "DFT overbinds the Cl₃⁻ ion. In our test of the free ion, Cl⁻ and Cl₂ bind by 1.07 eV in CCSD(T), but by 1.50 in r²SCAN and 1.29 in HSE06. So a crystal that holds it can seem more stable than it is, by about that difference for each ion. In our tests on three salts of Br₃⁻ and I₃⁻, which are measured from the solid halogens, r²SCAN and HSE06 differed by under 0.1 eV, against 0.6 to 0.7 for those of F₃⁻.", "The gap of a halide in r²SCAN+rVV10 is typically 25 to 35% too narrow, by our tests."], "caution": "The crystal's structure or ground state is in some doubt; see the notes after the results.", "values": {"refractive_index_at_long_wavelengths": 2.02, "electronic_permittivity": 4.09, "refractive_index_at_589_nm": 2.15, "refractive_index_at_589_nm_by_polarisation": {"along b": 1.61, "at 15° from c": 2.16, "at 51° from a": 2.59}, "birefringence_at_long_wavelengths": 0.762, "birefringence_at_589_nm": 0.976, "abbe_number": 9.5, "onset_of_direct_absorption_at_1_per_μm_eV": 3.63, "onset_above_band_gap_eV": 0.12, "onset_of_direct_absorption_at_10_per_μm_eV": 3.74, "direct_absorption_at_589_nm_per_μm": 0, "efficiency_of_an_ideal_solar_cell_0.5_μm_thick_by_direct_absorption_percent": 0.8}, "structure": {"cell": {"a": 9.264, "b": 6.651, "c": 7.422, "beta": 126.18}, "sites": [["Fr", "2a", 0, 0, 0], ["Cl", "2c", 0, 0, 0.5], ["Cl", "4i", 0.285, 0, 0.8228], ["Cl", "4i", 0.4443, 0, 0.5856]], "relaxed_in": "r²SCAN+rVV10", "starting_structure": "a guess, made by putting other elements into another crystal's structure, with its cell estimated from like compounds, by learned potentials and a fit to DFT's volumes"}, "ground_state": {"method": "r²SCAN+rVV10", "program": "dft", "energy_above_hull_meV_per_atom": 0, "magnetic_order": "none"}, "notes_on_the_results": {"notes": ["Every transition is moved up by 0.88 eV, which makes the least direct gap 3.53 eV, as in HSE06. The band gap in HSE06 is 3.51 eV, and without phonons nothing is absorbed between the two.", "The transition across r²SCAN+rVV10's least direct gap, at a point near k = (0.77, 0, −0.3), is forbidden or nearly so: its Kane energy 2|p|²/m is under 0.01 eV. The first transition at that point whose mean Kane energy is 1 eV or more lies 0.22 eV higher.", "Some polarisation reaches 1 per μm at 3.60 eV, and at 8.09 eV all of them do, a spread of 4.49 eV. The first polarisation lies at 47° from a and the last along b, 90° apart. In between, the strongest absorption falls back to 0.98 per μm, at 7.36 eV.", "Up to 11 eV, the mean ε₂, smoothed by 0.1 eV, has peaks of 12 at 3.9 eV, 1.7 at 6.2 eV and 3.0 at 9.3 eV.", "The remaining notes are on the crystal's structure and ground state.", "The crystal's relaxation began in space group Cm with 6 atoms in the primitive cell, and ended within 0.03 Å of the higher symmetry of space group C2/m.", "The crystal's strongest bonds, judged by their lengths, formed layers before its relaxation, and now form a three-dimensional network."]}, "run_times": {"this_property": ["HSE06 single point with band energies (6 atoms, 48 k-points, bands at 6 k-points): 16 s on 16 vCPUs (Intel Xeon).", "r²SCAN+rVV10 single point with independent-particle optics, 2 runs (6 atoms, 100 k-points): 78 s (1 k-point for the optics, 15 empty bands) and 5.7 min (33 empty bands, k·p interpolation between the k-points) on 4 vCPUs (Intel Xeon).", "Together these used 32 vCPU-minutes."]}}